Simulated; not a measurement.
{"formula": "HfBeB", "space_group": "P-6m2", "property": "plasma frequency and Fermi velocity", "method": {"name": "r²SCAN", "program": "The DFT code and BoltzTraP2 26.3.1", "known_error": "In our tests on 28 metals, its plasma frequencies missed the measured ones by 13% in the median and were mostly too high, most of all in the magnets Fe and FeSn, at 1.7 and 2.6 times the measured."}, "notes": ["BoltzTraP2 interpolated the bands from 1050 irreducible k-points. The sums over the Fermi surface are at 300 K, without spin–orbit coupling. The plasma frequency is Drude's, unscreened. All electrons are taken to have one mean free path λ, which isn't calculated. Correlations that make electrons heavier are left out."], "values": {"plasma_frequency_eV": 6.01, "rms_fermi_velocity_1e5_m_per_s": 7.15, "resistivity_times_mean_free_path_1e-16_ohm_m2": 9.78, "lowest_plasma_frequency_eV": 5.77, "highest_plasma_frequency_eV": 6.13, "resistivity_times_mean_free_path_along_best_axis_1e-16_ohm_m2": 9.53, "resistivity_times_mean_free_path_along_worst_axis_1e-16_ohm_m2": 10.3}, "structure": {"cell": {"a": 3.371, "c": 3.427}, "sites": [["Hf", "1a", 0, 0, 0], ["Be", "1d", "1/3", "2/3", 0.5], ["B", "1f", "2/3", "1/3", 0.5]], "relaxed_in": "r²SCAN", "starting_structure": "a calculated one from the Alexandria database"}, "ground_state": {"method": "r²SCAN", "program": "dft", "energy_above_hull_meV_per_atom": 8, "magnetic_order": "none"}, "notes_on_the_results": {"notes": ["The plasma frequency is 6.13 eV in the ab plane and 5.77 along c, with a root mean square of 6.01. On their own k-mesh, these sums have 0.30 states per eV and atom at the Fermi level.", "The resistivity times λ is 9.53 × 10⁻¹⁶ Ω m² in the ab plane and 10.3 along c, with a harmonic mean of 9.78."]}, "run_times": {"this_property": ["r²SCAN single point with band energies, 5 runs (3 atoms, 12×12×12 k-mesh): from 8 s (bands at 400 k-points) to 13 s (bands at 1,050 k-points) on 4 vCPUs, summing to 48 s.", "BoltzTraP2, band interpolation and Boltzmann transport, 3 runs (3 atoms, 3 bands): from 6 s (192 irreducible k-points) to 11 s (1,050 irreducible k-points) on 4 vCPUs (AMD EPYC), summing to 24 s.", "Together these used 4.8 vCPU-minutes."]}}